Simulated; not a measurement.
{"step": "Ni(dmap)2* → Ni(dmap)* + dmap*", "covered_by": "N(CH3)2*, 4 in the cell, or 2.6 a nm²", "abbreviations": {"dmap": "1-dimethylamino-2-propoxide, C5H12NO"}, "face": "NiSi(111)", "about": "Part of a network of reactions for the thermal atomic layer deposition of NiSi on itself. The slab was cut from the crystal at rev-vdW-DF2's lattice (a = 5.156, b = 3.364, c = 5.600 Å), and is 8.2 Å thick, with its lowest 57% of atoms held and Ni and Si outermost. In rev-vdW-DF2 it had the lowest surface energy, by only 1 to 3%, of 39 endings of 9 low-index faces that aren't polar, each in its smallest cell, at chemical potentials midway between those of the film's equilibria with its two neighbouring solids. In rev-vdW-DF2's tests of this slab with Cl, CO and an adatom, a finer k-mesh than the energies' moved an energy of adsorption by up to 0.01 eV (0.8%), a wider cell (where the site was the same) by 0.009 eV (0.7%), and more held layers by 0.03 eV (2.3%), where the percentages are of those energies' mean size.", "method": "Plane-wave PAW DFT in our DFT code. rev-vdW-DF2 made the structures and vibrations, from starts that learned potentials proposed, and r²SCAN+rVV10, optB88-vdW and RPBE are single points on those structures. optB88-vdW is close kin to rev-vdW-DF2, so their agreement shows little. RPBE has no dispersion, so it binds large fragments too weakly, to the slab and to each other. A star marks what is adsorbed. Energies are electronic, with no zero-point energy unless they say so. PET-MAD ran with D3 dispersion. The slab is Ni56Si64, with its lowest 68 atoms held, in a cell of 1.54 nm² by 27.5 Å, with a dipole correction. Its k-mesh is 2×2 shifted for structures and 3×3 shifted for energies, which are extrapolated from a Gaussian smearing of 0.2 eV. Each energy had a search for lower electronic states. rev-vdW-DF2's also tested for a magnet, and the other methods have spin only where it found one. In a bond or a structure the slab's atoms are marked (s) and the layer's (l), and z is from the slab's highest atom under the layer alone. Atoms count as bonded within 1.22 times the sum of their covalent radii plus 0.1 Å, and hollows of different stacking aren't told apart. Wavenumbers are with the slab held still, so by the reduced mass the stretch of a bond to one of its atoms is too low, by up to about half where that atom is much the lighter. The layer is held still too, so the stretch of a heavy atom's bond to one of its light atoms can be several times too low. The layer's copies are spectators, and whatever the equation names is added to them. Every structure has that same count, which stay whole on the slab but are arranged anew, and its energy is taken against the layer alone, as its own search arranged it, which needn't be the lowest way. What is added can squeeze the spectators into the rest of a small cell, which can cost more than on a wide face at this coverage. Only a metal atom that is added, bare or in a complex, may bond to spectators, and not if one of its ligands is their like. Any other bond to one counts as another species, and so as another step. Whether such a layer would form, or last at a process's temperature, isn't tested here. Each reactant and product is at its lowest found, in a cell of its own with the whole layer. But Ni(dmap)2* was sought by landing the free molecule, so a lower form may lie behind a barrier. A path may pass through such a form, and the values still count from the given one.", "the_layer_alone_in_rev-vdW-DF2": {"copies_by_their_bonds": {"N to 1 Si": 4}}, "search": "The learned potential PET-MAD began 32 scans, tried tops in 144 further arrangements of the spectators, and refined the lowest. A further search put DFT's top on the clean face among the spectators. Another search began from a low pose of Ni(dmap)2* that DFT had relaxed. DFT tried only the lowest few paths, and a lower one may exist. Moves between sites, of the spectators too, are taken to be faster than the step.", "known_errors": ["Against 15 barriers of small molecules on Ru, Rh, Ir and NiAl, derived from measurements (three are those of functionals that match molecular beams, one of them RPBE), the mean absolute error was 0.41 eV (46% of the mean size) in rev-vdW-DF2, 0.50 (55%) in r²SCAN+rVV10, 0.35 (39%) in optB88-vdW and 0.16 (18%) in RPBE. On average rev-vdW-DF2 put the 7 from the gas 0.56 eV (77%) too low, the 5 splittings on the surface 0.29 eV (31%) too low and the 3 recombinations 0.28 eV (22%) too high. In rev-vdW-DF2, 29 differences between them of over 0.2 eV (0.87 on average) were 58% off, and 86% had the right sign. So rev-vdW-DF2 missed our pass mark (0.2 eV and 25%, with differences under 50% off and 85% right in sign). RPBE met it. Trends between faces are barely tested. No measured case had a halogen, a precursor or a large ligand, or was on Mo or a silicide.", "In all 26 whole reactions that were checked against tabulated enthalpies (of metal halides, carbonyls and RuO₄), all four methods put the way from the gaseous precursor to the film too far uphill, by a mean 1.6 to 1.9 eV a molecule (47% to 57% of the mean size). Their spread doesn't show this error, and how it's shared among the steps is unknown.", "That check is of clean faces. Among spectators only two values were checked, water's binding among O on Ru and CO's barrier to burning among O on Rh (with 0.44 of a layer, against the measured 0.5), and the mean absolute error was 0.18 eV (20% of the mean size) in rev-vdW-DF2, 0.33 (37%) in r²SCAN+rVV10, 0.18 (21%) in optB88-vdW and 0.27 (30%) in RPBE. These are too few for a pass.", "A lower arrangement may exist. A fragment that is no step's reactant has seldom had such a start.", "Of 161 random states and tops on covered faces, a search twice as long from another seed found one lower by over 0.1 eV for 29 (18%), by 1.12 eV at most, and only a higher one for 25. It found one for 1 of the 2 that had none.", "In 14 random cases with no spin in the narrower cells, VASP's r²SCAN+rVV10 gave the saddles' heights over their two ends within 0.008 eV of this program's on average (1.0% of their mean size), and 0.04 eV at worst."], "outcome": "The top is a saddle that was converged on DFT's forces, with a negative curvature along its mode. DFT relaxations from its two sides gave the structures before and after it. Those could stop at 0.05 eV/Å, so either may be a shelf and no true minimum.", "top_above_the_reactants_eV": {"covered": {"rev-vdW-DF2": 0.2, "r²SCAN+rVV10": 0.3, "optB88-vdW": 0.15, "RPBE": 0.11, "range": "0.19 eV, 100% of their mean size (0.15 eV without RPBE)"}, "clean": {"rev-vdW-DF2": 0.27, "r²SCAN+rVV10": 0.39, "optB88-vdW": 0.23, "RPBE": 0.17}}, "top_above_the_free_molecule_eV": {"covered": {"rev-vdW-DF2": -2.38, "r²SCAN+rVV10": -2.54, "optB88-vdW": -2.78, "RPBE": 0.58, "range": "3.36 eV, 162% of their mean size (0.40 eV without RPBE)", "signs": "differ, but only by RPBE's"}, "clean": {"rev-vdW-DF2": -4.44, "r²SCAN+rVV10": -4.68, "optB88-vdW": -4.63, "RPBE": -2.55}}, "rise_of_the_top_from_the_clean_face_eV": {"rev-vdW-DF2": 2.06, "r²SCAN+rVV10": 2.14, "optB88-vdW": 1.85, "RPBE": 3.14, "range": "1.29 eV, 56% of their mean size (0.29 eV without RPBE)", "signs": "agree"}, "rates": {"about": "By transition-state theory, at kT/h over the highest in free energy of the top and the two sides, with no tunnelling, diffusion or count of equivalent paths. Where two fragments meet, a constant is per site, and is to be multiplied by both coverages. The adsorbate's atoms vibrate harmonically on a rigid slab, with imaginary modes and those under 50 cm⁻¹ raised to that, which understates the entropy of what is loosely bound. They leave out the layer's own vibrations and the entropy of its arrangements. The products apart have no energy here, so no rise to them is counted.", "°C": [200, 300, 400], "forward": {"rev-vdW-DF2_zero_point_change_to_the_top_eV": -0.01, "rev-vdW-DF2_prefactor_over_the_top_at_300_°C_per_s": "3.7e+12", "log10_rate_constant_per_s": {"rev-vdW-DF2": [10.5, 10.9, 11.1], "r²SCAN+rVV10": [9.5, 10.0, 10.4], "optB88-vdW": [11.1, 11.3, 11.5], "RPBE": [11.5, 11.7, 11.8], "range": [2.0, 1.7, 1.4], "range_without_RPBE": [1.6, 1.3, 1.1]}}, "from_the_gas": {"about": "Of an ideal gas that is trapped at every collision, and then either leaves or takes this step, on 15 sites a nm². It assumes a free way to where the path begins, which may be a ready hole in the layer, so the real chance may be orders of magnitude lower.", "collisions_per_site_and_s_at_10_Pa": [5000.0, 4500.0, 4200.0], "log10_chance_per_collision_if_the_way_in_is_free": {"rev-vdW-DF2": [0.0, 0.0, 0.0], "r²SCAN+rVV10": [0.0, 0.0, 0.0], "optB88-vdW": [0.0, 0.0, 0.0], "RPBE": [-12.4, -11.2, -10.3], "range": [12.4, 11.2, 10.3], "range_without_RPBE": [0.0, 0.0, 0.0]}}}, "in_rev-vdW-DF2": {"apart": {"Ni(dmap)2*": "Ni to 1 Ni and 3 Si; O to 1 Si (×2)"}, "along_the_path": {"before": {"eV_against_the_top_on_the_structures_mesh": -0.21, "parting_Ni1–O8_Å": 2.17, "bonded": "Ni to 1 Ni and 3 Si; O to 1 Si (×2)"}, "top": {"eV_against_the_top_on_the_structures_mesh": 0.0, "parting_Ni1–O8_Å": 2.69, "bonded": "Ni to 2 Si; O to 1 Si (×2)"}, "after": {"eV_against_the_top_on_the_structures_mesh": -0.9, "parting_Ni1–O8_Å": 4.03, "bonded": "Ni to 1 Ni and 3 Si; O to 1 Si (×2)"}}, "at_the_top": {"bonds_to_the_slab_Å": {"Ni1–Si(s)": [2.17, 2.18], "O8–Si(s)": [1.7], "O27–Si(s)": [1.68]}, "own_bonds_Å": {"C2–C6": 1.52, "C6–O8": 1.45, "C6–C9": 1.54, "C9–N12": 1.46, "N12–C13": 1.45, "N12–C17": 1.45, "C21–C25": 1.52, "C25–O27": 1.43, "C25–C28": 1.54, "Ni1–N31": 2.04, "C28–N31": 1.5, "N31–C32": 1.48, "N31–C36": 1.49}, "bader_charge_e": -1.74, "bader_charges_e": {"Ni1": -0.15, "C2": 0.02, "C6": 0.47, "O8": -1.33, "C9": 0.34, "N12": -0.95, "C13": 0.34, "C17": 0.34, "C21": 0.02, "C25": 0.5, "O27": -1.33, "C28": 0.28, "N31": -0.94, "C32": 0.3, "C36": 0.27}, "work_function_eV": {"the_layer_alone": 3.89, "with_it": 3.24}, "wavenumbers_cm-1": "73i 36 58 71 84 91 103 111 119 130 141 160 166 173 194 207 207 238 254 260 265 273 287 299 300 308 328 337 348 355 412 441 443 454 466 482 494 628 629 826 842 863 869 888 911 925 942 968 1000 1019 1029 1035 1038 1077 1079 1085 1092 1101 1106 1140 1143 1163 1176 1214 1247 1252 1264 1294 1296 1320 1321 1343 1345 1357 1358 1385 1389 1405 1413 1419 1421 1425 1427 1428 1431 1432 1434 1440 1442 1444 1448 1456 1458 2744 2790 2804 2851 2874 2874 2881 2899 2928 2938 2953 2958 2966 2982 2999 3003 3004 3009 3010 3015 3019 3022 3029 3076", "to_the_nearest_spectators_Å": ["H34–H(l) 2.06", "H5–H(l) 2.26", "O27–H(l) 2.48"], "structure_Å": "Ni1 0.00 0.00 1.13; C2 3.56 1.54 2.84; H3 4.29 1.85 3.61; H4 3.77 2.10 1.92; H5 2.55 1.80 3.19; C6 3.64 0.04 2.60; H7 4.63 -0.24 2.18; O8 2.63 -0.32 1.62; C9 3.39 -0.78 3.88; H10 2.90 -0.13 4.65; H11 2.69 -1.59 3.63; N12 4.60 -1.39 4.42; C13 4.27 -2.29 5.52; H14 3.56 -3.05 5.18; H15 3.81 -1.75 6.39; H16 5.18 -2.79 5.87; C17 5.61 -0.43 4.82; H18 5.26 0.26 5.62; H19 5.92 0.18 3.96; H20 6.50 -0.96 5.19; C21 -2.22 -3.33 3.75; H22 -2.01 -4.39 3.55; H23 -1.54 -2.98 4.53; H24 -3.25 -3.25 4.14; C25 -2.10 -2.52 2.47; H26 -1.09 -2.64 2.02; O27 -3.07 -3.03 1.55; C28 -2.35 -1.01 2.68; H29 -2.99 -0.86 3.58; H30 -2.91 -0.63 1.81; N31 -1.14 -0.16 2.82; C32 -0.30 -0.57 3.97; H33 -0.90 -0.57 4.91; H34 0.11 -1.57 3.80; H35 0.53 0.14 4.08; C36 -1.58 1.24 3.07; H37 -0.70 1.90 3.12; H38 -2.23 1.58 2.26; H39 -2.13 1.30 4.03; Si(s) 0.29 1.49 -0.44; Si(s) -0.26 -1.48 -0.43; Si(s) 2.96 -0.59 -0.02; Si(s) -2.82 -3.51 -0.04; H(l) 0.37 -3.58 3.43; H(l) 1.86 3.60 2.02; H(l) -4.20 -4.94 2.66"}}, "notes": ["In RPBE the reactant lies above the free molecule at this structure, so barriers and rates from that state mean little there."], "doubts": ["The barrier to getting through the layer from the gas has no estimate here, and may be what limits this step."], "notes_on_the_results": {"doubts": ["In rev-vdW-DF2 1 of 6 starts of Ni(dmap)2* on the clean face didn't stay as they were. The lowest of those became Ni(dmap)* + dmap*, 0.53 eV above the given state, which may be short-lived."]}, "run_times": ["a search for a fragment's layers with the learned potential PET-MAD (228 atoms): 10,190 s on 16 vCPUs (Intel Xeon).", "anneals by molecular dynamics, and relaxations with a learned potential, and not DFT (156 atoms): 132 s on one shared H100.", "relaxations with a learned potential, and not DFT (156 atoms): 4 s on one shared H100.", "rev-vdW-DF2 relaxation of a slab in our DFT code, 5 runs (156 atoms): 321 to 933 s each on 16 vCPUs (AMD EPYC, Intel Xeon).", "rev-vdW-DF2 single point on a slab in our DFT code, with a search for lower electronic states, 4 runs (156 to 195 atoms): 68 to 1,185 s each on 16 vCPUs (AMD EPYC, Intel Xeon).", "a search for a fragment's poses with the learned potential PET-MAD (159 atoms): 4,550 s on 16 vCPUs (Intel Xeon).", "a search for a step's saddles with the learned potential PET-MAD, 4 runs (159 to 195 atoms): 1,870 to 5,806 s each on 16 vCPUs (AMD EPYC, Intel Xeon).", "a search for a fragment's poses among spectators with the learned potential PET-MAD (195 atoms): 3,868 s on 16 vCPUs (Intel Xeon).", "rev-vdW-DF2 search for a saddle and its ends in our DFT code, with the learned potential PET-MAD choosing the steps, 2 runs (195 atoms): 763 to 1,501 s each on 16 vCPUs (AMD EPYC).", "r²SCAN+rVV10 single point on a slab in our DFT code, with a search for lower electronic states, 2 runs (156 to 195 atoms): 313 to 366 s each on 16 vCPUs (AMD EPYC, Intel Xeon).", "optB88-vdW single point on a slab in our DFT code, with a search for lower electronic states, 2 runs (156 to 195 atoms): 122 to 161 s each on 16 vCPUs (Intel Xeon).", "RPBE single point on a slab in our DFT code, with a search for lower electronic states, 2 runs (156 to 195 atoms): 94 to 180 s each on 16 vCPUs (Intel Xeon).", "rev-vdW-DF2 force constants of an adsorbate by finite differences in our DFT code, 7 runs (195 atoms): 1,585 to 2,858 s each on 16 vCPUs (Intel Xeon)."]}